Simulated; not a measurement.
{"formula": "Cu2SbAs", "space_group": "Amm2", "property": "Mössbauer parameters", "of": {"nucleus": "121Sb"}, "method": {"name": "r²SCAN", "program": "dft", "known_error": "In our tests its isomer shifts missed 16 measured ones by 0.5 mm/s on average, and its quadrupole couplings missed 83 measured ones of various elements, three of them Sb's, by 10% in the median."}, "notes": ["The parameters are for atoms at rest. Velocities are for the γ ray of 37.13 keV. The coupling is eQVzz, for the ground level's tabulated quadrupole moment Q of −543 mb (Stone, IAEA, INDC(NDS)-0833, 2021).", "The isomer shift is against InSb, from the density at the nucleus by a straight line that is fitted to the measured shifts of 16 sites. In our tests that line put InSb itself at +0.47 mm/s, and not at zero. How well it ranks similar crystals hasn't been tested.", "Spin–orbit coupling is left out, which can move the gradients at and beside Sb. In our tests it moved some heavy elements' by next to nothing, and Bi's in Bi₂Se₃ by over half."], "values": {"sites": {"Sb": {"isomer_shift_mm_per_s": -1.19, "quadrupole_coupling_mm_per_s": 11.83, "Vzz_1e21_V_per_m2": -27.0, "asymmetry": 0.22, "Vzz_axis": "along c (towards a neighbouring Cu)"}}}, "structure": {"cell": {"a": 4.394, "b": 4.498, "c": 7.779}, "sites": [["Cu", "2a", 0, 0, 0], ["Cu", "2b", 0.5, 0, 0.1545], ["Sb", "2a", 0, 0, 0.3365], ["As", "2b", 0.5, 0, 0.8362]], "relaxed_in": "r²SCAN", "starting_structure": "a calculated one from the Alexandria database"}, "ground_state": {"method": "r²SCAN", "program": "dft", "energy_above_hull_meV_per_atom": 95, "magnetic_order": "none"}, "notes_on_the_results": {"notes": ["By Löwdin's projections, Sb's valence shell holds 1.76 s and 3.49 p electrons, of which the p orbital along the axis of Vzz holds 1.40 electrons, and the two across it 1.05 each on average. These counts move charge from anions to cations, so they compare only between sites with like neighbours, and to about 0.03 electron. In our tests such counts followed large changes of a gradient, but not always those of about 10%. In a few test crystals an s electron was worth about −19 mm/s of shift, and a p electron +1."]}, "run_times": {"this_property": ["r²SCAN single point with electric field gradients, 2 runs (4 atoms): 21 s (5,184 k-points) and 42 s (12,750 k-points) on 16 vCPUs (AMD EPYC).", "r²SCAN single point (4 atoms, 2,640 k-points): 59 s on 4 vCPUs (AMD EPYC).", "Together these used 21 vCPU-minutes."]}}